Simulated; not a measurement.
{"formula": "MgZn4Al", "space_group": "Immm", "property": "plasma frequency and Fermi velocity", "method": {"name": "r²SCAN", "program": "The DFT code and BoltzTraP2 26.3.1", "known_error": "In our tests on 28 metals, its plasma frequencies missed the measured ones by 13% in the median and were mostly too high, most of all in the magnets Fe and FeSn, at 1.7 and 2.6 times the measured."}, "notes": ["BoltzTraP2 interpolated the bands from 911 irreducible k-points. The sums over the Fermi surface are at 300 K, without spin–orbit coupling. The plasma frequency is Drude's, unscreened. All electrons are taken to have one mean free path λ, which isn't calculated. Correlations that make electrons heavier are left out."], "structure": {"cell": {"a": 4.171, "b": 6.073, "c": 7.607}, "sites": [["Mg", "2a", 0, 0, 0], ["Zn", "8l", 0, 0.2288, 0.3364], ["Al", "2d", 0.5, 0, 0.5]], "relaxed_in": "r²SCAN", "starting_structure": "a calculated one from the Alexandria database"}, "values": {"plasma_frequency_eV": 9.37, "rms_fermi_velocity_1e5_m_per_s": 13.9, "resistivity_times_mean_free_path_1e-16_ohm_m2": 8.02, "lowest_plasma_frequency_eV": 8.69, "highest_plasma_frequency_eV": 10.26, "resistivity_times_mean_free_path_along_best_axis_1e-16_ohm_m2": 6.74, "resistivity_times_mean_free_path_along_worst_axis_1e-16_ohm_m2": 9.17}, "ground_state": {"method": "r²SCAN", "program": "dft", "energy_above_hull_meV_per_atom": 104, "magnetic_order": "none"}, "notes_on_the_results": {"notes": ["The plasma frequency is 10.26 eV along b, 9.09 along c and 8.69 along a, with a root mean square of 9.37. On their own k-mesh, these sums have 0.28 states per eV and atom at the Fermi level.", "The resistivity times λ is 6.74 × 10⁻¹⁶ Ω m² along b, 8.58 along c and 9.17 along a, with a harmonic mean of 8.02."]}, "run_times": {"this_property": ["r²SCAN single point with band energies (6 atoms, 576 k-points, bands at 136 k-points): 18 s on 4 vCPUs (Intel Xeon).", "r²SCAN single point with band energies, 4 runs (6 atoms, 576 k-points): from 5 s (bands at 356 k-points) to 28 s (bands at 911 k-points) on 16 vCPUs, summing to 48 s.", "BoltzTraP2, band interpolation and Boltzmann transport, 3 runs (6 atoms, 5 bands): from 10 s (356 irreducible k-points) to 12 s (911 irreducible k-points) on 4 vCPUs (Intel Xeon), summing to 34 s.", "Together these used 16 vCPU-minutes."]}}